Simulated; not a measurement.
{"formula": "Ca2SnO4", "space_group": "Pccn", "property": "effective masses", "method": {"name": "r²SCAN without spin–orbit coupling or phonons, as the bare bands' conductivity masses, averaged over each edge's carriers at 300 K", "program": "The DFT code and BoltzTraP2 26.3.1", "known_error": "We have no test on bands as narrow as its holes', whose masses depend strongly on the functional, and whose real carriers often hop as small polarons, while in our tests the electrons' masses of 12 semiconductors were 8% off HSE06's."}, "notes": ["A carrier's mass is the harmonic mean over directions.", "The distance to the next band is the least at one k-point, among the states within 0.1 eV of the edge.", "Coordinates of k are in the reciprocal axes of the conventional cell.", "The remaining notes are on the crystal's structure and ground state.", "The gap in r²SCAN is typically 20 to 30% too narrow, by our tests."], "values": {"electron_mass_mₑ": 0.44, "electron_masses_by_direction_mₑ": {"along a": 0.38, "along b": 0.4, "along c": 0.56}, "electron_density_of_states_mass_mₑ": 0.43, "effective_density_of_conduction_states_at_300_K_per_cm3": 7.1e+18, "conduction_bottom_at": "Γ", "distance_to_the_next_conduction_band_eV": 0.54, "hole_mass_mₑ": 4.9, "hole_masses_by_direction_mₑ": {"along b": 3.4, "along a": 4.1, "along c": 14}, "hole_density_of_states_mass_mₑ": 13, "effective_density_of_valence_states_at_300_K_per_cm3": 1.2e+21, "valence_top_at": "near k = (0, 0.31, 0)", "distance_to_the_next_valence_band_eV": 0.0}, "structure": {"cell": {"a": 5.702, "b": 5.728, "c": 11.631}, "sites": [["Ca", "8e", 0.0282, 0.0189, 0.3499], ["Sn", "4a", 0, 0, 0], ["O", "4c", 0.25, 0.25, 0.0458], ["O", "4d", 0.25, 0.75, 0.4855], ["O", "8e", 0.0504, 0.0766, 0.8307]], "relaxed_in": "r²SCAN", "starting_structure": "a guess, made by putting other elements into another crystal's structure, and relaxing or resizing it with learned potentials"}, "ground_state": {"method": "r²SCAN", "program": "dft", "energy_above_hull_meV_per_atom": 74, "magnetic_order": "none"}, "notes_on_the_results": {"notes": ["The remaining notes are on the crystal's structure and ground state.", "The crystal lies 74 meV per atom above another structure of this formula, a measured one (COD 1529022) in space group Pbam."]}, "run_times": {"this_property": ["r²SCAN single point with band energies, 6 runs (28 atoms, 24 k-points): from 11 s (bands at 36 k-points) to 52 s (bands at 320 k-points) on 16 vCPUs, summing to 3.1 min.", "r²SCAN single point with band energies (28 atoms, 24 k-points, bands at 1 k-point): 12 s on 4 vCPUs (AMD EPYC).", "BoltzTraP2, band interpolation and Boltzmann transport (28 atoms, 14 bands, 524 irreducible k-points): 17 s on 4 vCPUs (AMD EPYC).", "Together these used 52 vCPU-minutes."]}}